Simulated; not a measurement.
{"formula": "SrZnO2", "space_group": "Pnma", "property": "infrared spectrum", "method": {"name": "r²SCAN, from the harmonic vibrations at Γ and the Born charges", "program": "dft", "known_error": "In our tests of r²SCAN on 200 measured infrared and Raman lines of 41 crystals, half of the frequencies were within 1.6% and nine in ten within 7%, soft ones worst, but no intensity was compared with a measurement."}, "notes": ["By symmetry, the optical modes are 8Ag + 4B1g + 8B2g + 4B3g, seen in Raman spectra alone; 7B1u + 3B2u + 7B3u, seen in infrared spectra alone; and 4Au, seen in neither.", "The lines are at their harmonic, transverse frequencies. Stability away from Γ wasn't calculated. Only some are described one by one, mostly the strongest. Intensities are areas, averaged over directions and for a mole of the formula as it's written. A relative one has the largest as 100, and is null where symmetry forbids the line. Brackets give the direction of the field that is absorbed. Only the main shares of the kinetic energy are given. A line with no motion named may still stretch bonds.", "The remaining notes are on the crystal's structure and ground state.", "The gap in r²SCAN is typically 20 to 30% too narrow, by our tests."], "caution": "The crystal's structure or ground state is in some doubt; see the notes after the results.", "structure": {"cell": {"a": 5.818, "b": 3.337, "c": 11.331}, "sites": [["Sr", "4c", 0.1924, 0.25, 0.1311], ["Zn", "4c", 0.2935, 0.25, 0.8689], ["O", "4c", 0.049, 0.25, 0.7418], ["O", "4c", 0.2619, 0.25, 0.4585]], "relaxed_in": "r²SCAN", "starting_structure": "a measured one from the Crystallography Open Database"}, "values": {"infrared_active_lines": 17, "strongest_line_cm-1": 319, "its_intensity_km_per_mol": 504, "total_intensity_km_per_mol": 2243, "highest_polar_longitudinal_frequency_cm-1": 654, "lines": [{"frequency_cm-1": 42, "symmetry": "Ag", "relative_intensity": null, "raman_active": true, "kinetic_energy": "Sr 51%, Zn 41%"}, {"frequency_cm-1": 186, "symmetry": "B3u (∥ a)", "relative_intensity": 21, "raman_active": false, "kinetic_energy": "O 49%, Zn 45%"}, {"frequency_cm-1": 241, "symmetry": "B1u (∥ c)", "relative_intensity": 21, "raman_active": false, "kinetic_energy": "Zn 54%, O 25%, Sr 21%"}, {"frequency_cm-1": 245, "symmetry": "B2u (∥ b)", "relative_intensity": 79, "raman_active": false, "kinetic_energy": "O 88%"}, {"frequency_cm-1": 260, "symmetry": "B3u (∥ a)", "relative_intensity": 51, "raman_active": false, "kinetic_energy": "O 85%"}, {"frequency_cm-1": 319, "symmetry": "B1u (∥ c)", "relative_intensity": 100, "raman_active": false, "kinetic_energy": "O 71%, Zn 28%"}, {"frequency_cm-1": 432, "symmetry": "B2u (∥ b)", "relative_intensity": 80, "raman_active": false, "kinetic_energy": "O 89%", "motion": "stretches Zn–O"}, {"frequency_cm-1": 481, "symmetry": "B3u (∥ a)", "relative_intensity": 20, "raman_active": false, "kinetic_energy": "O 94%", "motion": "stretches Zn–O"}, {"frequency_cm-1": 504, "symmetry": "B3u (∥ a)", "relative_intensity": 25, "raman_active": false, "kinetic_energy": "O 87%", "motion": "stretches Zn–O"}, {"frequency_cm-1": 651, "symmetry": "B2g", "relative_intensity": null, "raman_active": true, "kinetic_energy": "O 94%", "motion": "stretches Zn–O"}], "all_absorbing_lines_cm-1": [109, 134, 139, 166, 177, 186, 194, 223, 241, 245, 260, 319, 432, 442, 481, 504, 635], "their_relative_intensities": [0, 1, 12, 7, 2, 21, 12, 2, 21, 79, 51, 100, 80, 2, 20, 25, 11]}, "ground_state": {"method": "r²SCAN", "program": "dft", "energy_above_hull_meV_per_atom": 0, "magnetic_order": "none"}, "notes_on_the_results": {"notes": ["The Born charges, as means over directions and each element's atoms, are 2.47 for Sr, 1.99 for Zn and −2.23 for O.", "The remaining notes are on the crystal's structure and ground state.", "Learned potentials relaxed some other structures of this formula and put them higher, and DFT didn't calculate them, so one may still be lower."]}, "run_times": {"this_property": ["r²SCAN DFPT Γ-point phonons, permittivity and Born charges with their ground state (16 atoms, 64 k-points, 288-point k-mesh for the field's response in a reduced basis): 5.8 min on 16 vCPUs (AMD EPYC)."]}}